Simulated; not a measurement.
{"formula": "K2LiFeH6", "space_group": "P-3m1", "property": "band gap", "method": {"name": "HSE06, without phonons or spin–orbit coupling", "program": "dft", "known_error": "In our tests on 44 magnetic insulators of 3d metals, HSE06 missed the measured gap, mostly an edge of absorption, by 0.7 eV on average, and was usually too wide."}, "notes": ["Whether the gap is direct is judged in the zone of the magnetic cell, which is twice as large as the crystal's primitive cell and folds its bands.", "HSE06 can open a false gap in a magnetic chalcogenide, pnictide or intermetallic compound of V, Cr, Fe, Co or Ni that is really a metal, or make a real gap far too wide: in one of our tests three times the measured one.", "Excitations within a partly filled d shell can absorb light far below this gap.", "The remaining notes are on the crystal's structure and ground state.", "r²SCAN can choose the wrong magnetic order, or give one to a crystal that really has none."], "caution": "The crystal's structure or ground state is in some doubt; see the notes after the results.", "values": {"band_gap_eV": 3.5, "gap_type": "indirect, but nearly direct", "least_direct_gap_eV": 3.52}, "structure": {"cell": {"a": 5.619, "c": 4.785}, "sites": [["K", "2d", "1/3", "2/3", 0.276], ["Li", "1a", 0, 0, 0], ["Fe", "1b", 0, 0, 0.5], ["H", "6i", 0.1326, 0.8674, 0.7009]], "relaxed_in": "r²SCAN", "starting_structure": "a calculated one, made by putting other elements into a structure from the Materials Project or the Crystallography Open Database and relaxing it with the learned potential PET-OMat"}, "ground_state": {"method": "r²SCAN", "program": "dft", "energy_above_hull_meV_per_atom": 0, "band_gap_eV": 1.28, "magnetic_order": "antiferromagnetic"}, "notes_on_the_results": {"notes": ["The remaining notes are on the crystal's structure and ground state.", "In its magnetic order, a distortion strains the crystal by up to 0.5% and shifts atoms by up to 0.03 Å, which is averaged out in the structure that is given."]}, "run_times": {"this_property": ["HSE06 single point with band energies (20 atoms, 36 k-points, bands at 3 k-points, spin-polarised): 31 s on 16 vCPUs (AMD EPYC)."]}}